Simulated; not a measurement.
{"formula": "Mg3Ir2Ga9", "space_group": "Immm", "property": "optical response and colour of a metal", "method": {"name": "r²SCAN", "program": "dft", "known_error": "In our tests on 21 metals, its reflectance near 633 nm missed the measured one by 4 percentage points in the median, but by 19 to 28 in copper, TiN and AuAl₂, and in an earlier test by 38 in VN."}, "notes": ["The spectrum is that of independent particles, without local fields or spin–orbit coupling. The free electrons' damping isn't calculated, but taken as 0.1 eV. The transitions between bands are smeared by 0.1 eV, and their lifetimes, which would smooth peaks and dips, are left out.", "A reflectance is a flat surface's at normal incidence, and the colour is that of its mirror reflection in daylight. They and ε are means over polarisations. The film is free-standing and has that mean ε, and the sunlight is AM1.5G. The sphere is far smaller than the wavelength, and a value for a range is a mean over photon energy. The dip is the lowest clear local minimum from 390 to 750 nm, and its place is only rough.", "The lowest plasmon is taken as the first energy at which ε₁ rises through zero with an ε₂ under 2, or under 5 if that zero is sharp. The strongest peak of energy loss can lie far higher. Over 8 eV ε₁ often grazes zero, so the plasmon can be many eV wide, and another zero could have counted. Its energy hasn't been tested against measurement."], "values": {"unscreened_plasma_energy_of_free_electrons_eV": 4.71, "least_unscreened_plasma_energy_over_polarisations_eV": 3.18, "polarisation_of_plasmon_and_onset": "along a", "lowest_plasmon_eV": 15.18, "interband_onset_eV": null, "reflectance_percent": {"450 nm": 58, "550 nm": 58, "633 nm": 60, "650 nm": 60}, "permittivity_at_633_nm": {"ε1": 0.42, "ε2": 28}, "dip_in_reflectance": {"wavelength_nm": 480, "reflectance_percent": 57}, "interband_ε2": {"0.5 eV": 58, "0.75 eV": 43, "1 eV": 38, "1.25 eV": 26, "1.5 eV": 29, "2 eV": 27, "3 eV": 22, "5 eV": 8.8}, "colour_CIELAB": {"L*": 81, "a*": 1, "b*": 0, "C*": 1}, "sunlight_absorbed_by_an_opaque_piece_percent": 38, "daylight_through_a_10_nm_film_percent": 17, "width_of_hyperbolic_range_eV": 0.0, "absorption_of_a_small_sphere_in_water_um2_per_um3": {"400 to 700 nm": 11, "700 to 1350 nm": 4.0}, "mean_interband_ε2_from_800_to_2500_nm": 37}, "structure": {"cell": {"a": 4.115, "b": 9.736, "c": 11.634}, "sites": [["Mg", "2a", 0, 0, 0], ["Mg", "4i", 0, 0, 0.2958], ["Ir", "4h", 0, 0.159, 0.5], ["Ga", "2d", 0.5, 0, 0.5], ["Ga", "8l", 0, 0.2881, 0.1404], ["Ga", "8l", 0, 0.3691, 0.357]], "relaxed_in": "r²SCAN", "starting_structure": "a calculated one from the Alexandria database"}, "ground_state": {"method": "r²SCAN", "program": "dft", "energy_above_hull_meV_per_atom": 75, "magnetic_order": "none"}, "notes_on_the_results": {"notes": ["The free electrons' plasma energy is 4.71 eV (6.5 along a, 3.2 along b and 3.7 along c). The plasmon is given for light polarised along a, where the crystal conducts best. With the transitions between bands, the lowest plasmon lies at 15.18 eV, where that polarisation's ε₁ rises through zero and ε₂, with the free electrons' part, is 0.37.", "For light polarised along a, the ε₂ of the transitions between bands is already over 1 at 0.3 eV, the lowest energy that is looked at, so no onset is given. A clear window, in which it stays under 1 just above the plasmon, is looked for only where the plasmon lies under 5 eV.", "At 633 nm, by axis, ε is −6.7 + 20i along a, 5.9 + 35i along b and 2.1 + 28i along c. Depending on the polarisation, it reflects 61% along a, 60% along b and 58% along c, a contrast of 3 points.", "The absorption of a small sphere of it in water has no strong, clear peak between 0.5 and 5 eV, but rises to 58 μm² per μm³ by 5 eV. The sphere's plasmon needs ε₁ near −3.5 and a small ε₂.", "From 0.48 eV to 2.36 eV, ε₁ is negative for one polarisation and positive for another, and that is the widest of several such stretches. But to count as hyperbolic it has to be larger in size than ε₂ in both, and no such range is 0.05 eV wide. Within that stretch it comes nearest at 1.39 eV, where ε is −15 + 24i along a, 16 + 26i along b and 10 + 29i along c."]}, "run_times": {"this_property": ["r²SCAN single point with independent-particle optics (14 atoms, 288 k-points, 144-point k-mesh for the optics, 172 bands, k·p interpolation between the k-points): 2.6 min on 4 vCPUs (Intel Xeon)."]}}